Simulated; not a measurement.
{"formula": "MgCdTe2", "space_group": "R3m", "property": "barrier to an ion's migration", "of": {"ion": "Mg", "charge": 2, "mechanism": "interstitial", "path": "the easiest"}, "method": {"name": "HSE06 in a supercell, on paths from nudged elastic bands in the learned potential PET-MAD", "program": "The DFT code, with UPET 0.3.1 and ASE 3.30 for the paths", "known_error": "In our tests on 21 barriers of charged defects in insulators, nearly all of them vacancies, HSE06 missed the measured one by 0.16 eV on average and was too low in 17, where r²SCAN missed by 0.13 eV."}, "notes": ["The barrier is the least energy, above the lowest form of one isolated interstitial, at which the hops that were found join into an endless path. The energy to make the interstitial, its binding to other defects, and zero-point motion are left out.", "The potential's own figures, the hops' lengths, the neighbours at the saddle and the size corrections come from structures that the learned potential PET-MAD relaxed and DFT didn't. The potential was trained on r²SCAN, and has no notion of charge.", "Each energy has its own size correction, for the strain between the defect and its periodic copies, which the potential finds in a cell of 256 atoms.", "HSE06 samples the supercell's whole zone with one special k-point.", "The search follows a limited number of forms and hops, and can miss a lower path.", "Fixed settings of the search for hops, unless a run says otherwise: BFGS relaxes the defect's forms to 0.015 eV/Å or for 150 steps, whichever comes first. Each hop is first relaxed halfway along, in up to 5 of the roomiest ways past the atoms in between. Only hops that may bear on a barrier, and a few more, get a band, by one of those ways. Another way gets one only if its middle lies below that band's top, so a lower way can be missed. A band starts with 5 to 9 images between its ends, and has springs of 1 eV/Å² and the improved tangent. FIRE moves it to 0.3 eV/Å or for 25 steps, and then, with its top image climbing and looser limits for the others, to 0.04 eV/Å or for 80 steps. A band that passes a resting place is split there. A top image that hasn't settled is then moved on its own, by BFGS. A hop is given up if its ends relax to other places, if over 0.12 eV/Å is left on its top image, or if an atom jumps over 2.2 Å between images. In a larger cell BFGS relaxes each form and saddle to 0.01 eV/Å or for 110 steps, with a saddle kept from moving along its band. Any band still running 120 minutes into the search is stopped, and so is any relaxation at 180 minutes.", "Fixed settings of DFT's correction of a hop: it takes up to 10 quasi-Newton steps, which start from the potential's force constants and move no atom over 0.2 Å. They end once the next is predicted to change the energy by under 0.02 eV, or 0.06 after the last that is allowed, and that change is added. A saddle whose first forces reach 0.15 eV/Å (rms) is also tested by a step off it, if any step is left. HSE06 takes its own such steps after the semilocal functional's, from that one's geometry and force constants wherever it has settled the cell.", "The values leave out spin–orbit coupling.", "The remaining notes are on the crystal's structure and ground state.", "The gap in r²SCAN+rVV10 is typically 20 to 30% too narrow, by our tests.", "With spin–orbit coupling a gap in r²SCAN+rVV10 is usually too narrow, so it needn't be nearer the real one than the gap without."], "caution": "Some of these results are doubtful; see the notes after them.", "structure": {"cell": {"a": 4.585, "c": 22.399}, "sites": [["Mg", "3a", 0, 0, 0], ["Cd", "3a", 0, 0, 0.4986], ["Te", "3a", 0, 0, 0.3725], ["Te", "3a", 0, 0, 0.8755]], "relaxed_in": "r²SCAN+rVV10", "starting_structure": "a calculated one from the Alexandria database"}, "values": {"barrier_eV": 0.74, "path_crosses_the_crystal": "in the ab plane", "hops_calculated_in_DFT": [{"between": "form A and form D", "length_Å": 2.8, "saddle_above_the_lowest_form_eV": 0.74}, {"between": "form B and form C", "length_Å": 2.82, "saddle_above_the_lowest_form_eV": 0.76}], "neighbours_of_the_moving_ion": {"at_the_limiting_saddle": "3 Te at 2.71 to 2.75 Å and 1 Cd at 2.96 Å", "nearest_other_atom_there": "Mg at 3.05 Å", "nearest_Te_there_had_they_not_moved": "2.66 to 2.75 Å"}, "size_correction_in_the_barrier_eV": 0.0, "by_the_learned_potential_alone": {"barrier_eV": 0.87, "energies_along_the_limiting_hop_without_size_correction_eV": [0.0, 0.16, 0.64, 0.87, 0.8, 0.65, 0.54], "limiting_hop_bows_by_Å": 0.0}}, "ground_state": {"method": "r²SCAN+rVV10", "program": "dft", "energy_above_hull_meV_per_atom": 2, "magnetic_order": "none"}, "notes_on_the_results": {"notes": ["The supercell has 64 atoms and repeats every 13.0 Å, with the crystal's lattice held. The interstitial is made by adding Mg²⁺, against a uniform background charge, so no polaron goes with it. The lattice is r²SCAN+rVV10's, and HSE06's own could give another barrier. Nothing is added to HSE06 for the dispersion forces that the ground state's method has. The potential has no notion of charge, so its own energies may be those of another charge.", "As the potential relaxes it, without DFT, the interstitial can rest in several forms. Form A is at (0.00, 0.00, 0.25), with 4 Te at 2.78 to 2.82 Å and 3 Cd at 3.37 Å. Form B, which is 0.21 eV higher, is at (0.67, 0.33, 0.09), with 4 Te at 2.76 to 2.79 Å and 3 Cd at 3.41 Å. Form C, which is 0.54 eV higher, is at (0.00, 0.00, 0.13), with 6 Te at 3.05 to 3.24 Å and 3 Cd at 3.09 Å. Form D, which is 0.53 eV higher, is at (0.33, 0.67, 0.29), with 1 Cd at 3.05 Å and 6 Te at 3.05 to 3.15 Å.", "For the lowest interstitial, the limiting saddle and the other saddle, DFT's energy is that of a structure which the potential relaxed and DFT didn't, since DFT's forces on it were already small.", "For comparison, r²SCAN+rVV10 by the DFT code puts the limiting saddle 0.75 eV above the same form of the interstitial, with the same correction for the cell's size, where HSE06 has 0.74. r²SCAN+rVV10's forces were already small for the interstitial and the saddle, which it left as the potential had relaxed them.", "On the interstitial and the saddle as the potential had relaxed them, HSE06 found forces of 0.03 and 0.04 eV/Å (rms), for which the change from relaxing, under 0.02 eV, was only estimated.", "Of 6 candidate hops, the potential has a finished band for each. With no correction for the cell's size, it has the limiting hop's top at 0.87 eV. The lowest hops that this calculation left to the potential are one from form A to form C, of 2.56 Å along c, with its top at 0.66 eV; one from form D to form D, in which 2 atoms move together, by 2.86 and 2.84 Å, at 1.07 eV; one from form D to form C, in which 2 atoms move together, by 2.94 and 2.86 Å, at 1.08 eV.", "HSE06's barrier was sought only for the easiest path. In the semilocal functional, the easiest path takes 0.74 eV, and joining hops into one network in all three directions takes 0.86 eV, by a calculation that rests partly on structures which only the potential relaxed.", "In the supercell the potential has 0.87 eV for the saddle that limits its own easiest path, and on the same structures, with no atom moved, a second potential, PET-OMat, has 0.72 eV."]}, "run_times": {"this_property": ["HSE06 single point (4 atoms, 32 k-points): 14 s on 16 vCPUs (AMD EPYC).", "HSE06 single point, 3 runs (65 atoms, 1 k-point, charged cell): 86 s to 1.7 min each on 32 vCPUs (AMD EPYC), summing to 4.6 min.", "r²SCAN+rVV10 single point (4 atoms, 32 k-points): 6 s on 4 vCPUs (AMD EPYC).", "r²SCAN+rVV10 single point, 3 runs (65 atoms, 1 k-point, charged cell): 18 to 25 s each on 16 vCPUs (AMD EPYC), summing to 63 s.", "The learned potential PET-MAD, relaxations and nudged elastic bands for an interstitial's hops, then single points of the smaller cell in PET-OMat (65 atoms, at least 6 paths, minima and saddles relaxed again with 257 atoms): 2.3 min on 16 vCPUs (AMD EPYC).", "The learned potential PET-MAD, finite-difference Hessian to precondition DFT's steps, 3 runs (65 atoms): 45 to 72 s each on 4 vCPUs, summing to 3.1 min.", "Together these used 3.6 vCPU-hours."]}}